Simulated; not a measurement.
{"formula": "Hf6CoP2", "space_group": "P-62m", "property": "orbital make-up of the electronic states", "method": {"name": "r²SCAN, with Löwdin's projections of the states", "program": "our DFT code", "known_error": "In our tests on 61 crystals, our DFT code and VASP agreed within 0.05 eV on a centre and 1 point on a share nine times in ten, but another choice of orbitals often changes a share by 10 to 60% of itself, and typically moves a centre by 0.1 eV, or by 0.3 for an early metal's d and 0.7 for a metal's p."}, "notes": ["Our DFT code projects the states on free atoms' orbitals, made orthogonal by Löwdin's method, and our own script averages over energy, so counts and shares are approximate.", "A shell's centre is the mean energy of the middle 80% of its filled states, over all its element's atoms, and its marks are the means around their 10% and 90% points. Its count includes its share of the bonds, so a formally empty shell has one too.", "Energies are from the Fermi level, and states are counted down to −12 eV, or −17 for Hf 5d and P 3p. A shell may have gaps between its marks, so its centre is a mean and needn't be a level. Weight in a distant band can pull a mark far out, and the centre too.", "Densities of states are of both spins, and are converged to about 5%, except beside narrow peaks and in dips. Those at the Fermi level are averaged over about 0.1 eV, so beside a steep edge they take in its tail.", "The rest of the states lies in shells that aren't named, such as most elements' outer s, or in no orbital, as between the atoms. Most metals' empty p shells aren't projected on, so their neighbours' counts and shares take in part of that weight.", "These states are calculated without spin–orbit coupling, which would split Hf 5d.", "The remaining notes are on the crystal's structure and ground state.", "r²SCAN puts the magnetic metals Cr, Fe and Co too low in energy beside many of their compounds, so one that has been made can seem unstable, most of all where that element is among its competing phases."], "values": {"filled_shells": {"Hf 5d": {"electrons_per_atom": 3.1, "centre_eV": -2.13, "lower_mark_eV": -5.7, "upper_mark_eV": -0.4}, "Co 3d": {"electrons_per_atom": 7.9, "centre_eV": -2.17, "lower_mark_eV": -3.0, "upper_mark_eV": -0.7}, "P 3p": {"electrons_per_atom": 3.7, "centre_eV": -4.16, "lower_mark_eV": -5.9, "upper_mark_eV": -1.9}}, "states_at_the_fermi_level_per_eV_per_atom": 0.57, "mean_states_per_eV_per_atom_in_ranges_from_the_fermi_level": {"−1.5 to 0 eV": 0.87, "−0.3 to 0 eV": 0.72, "0 to 0.3 eV": 0.56, "0 to 1.5 eV": 0.54}, "shares_at_the_fermi_level_percent": {"Hf 5d": 76, "Co 3d": 12, "P 3p": 2, "the rest": 10}, "states_at_the_fermi_level_per_eV_per_atom_of_its_element": {"Hf 5d": 0.65, "Co 3d": 0.6, "P 3p": 0.056}}, "structure": {"cell": {"a": 7.3, "c": 3.476}, "sites": [["Hf", "3f", 0.4127, 0, 0], ["Hf", "3g", 0.75, 0, 0.5], ["Co", "1a", 0, 0, 0], ["P", "2d", "1/3", "2/3", 0.5]], "relaxed_in": "r²SCAN", "starting_structure": "a calculated one from the Open Quantum Materials Database"}, "ground_state": {"method": "r²SCAN", "program": "our DFT code", "energy_above_hull_meV_per_atom": 49, "magnetic_order": "none"}, "notes_on_the_results": {"notes": ["Within 1.5 eV of the Fermi level the density of states, per eV and atom and averaged over about 0.1 eV, is highest (1.12) at −1.30 eV. It stays above half of that from −1.48 to +0.13 eV. Within 1.5 eV of the Fermi level it is lowest (0.38) at +0.60 eV."]}, "run_times": {"this_property": ["Our DFT code, r²SCAN single point with density of states (9 atoms, 360 k-points, 2,299-point k-mesh for the density of states): 38 s on 16 vCPUs (AMD EPYC)."]}}